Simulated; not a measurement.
{"formula": "Cs2RbNiBr6", "space_group": "P-3m1", "property": "Bader charges", "method": {"name": "r²SCAN+U+rVV10 (U = 2.4 eV on Ni), with Bader's analysis of the density", "program": "our DFT code", "known_error": "In our tests on over 100 crystals, our DFT code's and VASP's mean charges of an element differed by 0.01 e in the median, and by about 0.3 e at most, in perchlorates, where our DFT code's match a calculation with all the electrons."}, "notes": ["A Bader charge is not an oxidation state: in a salt it's usually smaller, and in an alloy it also counts how the atoms share the space.", "Our own script averages the atoms' charges, and gives any maximum of the density on a bond between two like atoms of a non-metal or metalloid to those atoms.", "Electrons between the atoms, as in an electride, count as an atom's unless the density has a maximum there.", "The remaining notes are on the crystal's structure and ground state.", "r²SCAN+U+rVV10 can choose the wrong magnetic order, or give one to a crystal that really has none."], "caution": "The crystal's structure or ground state is in some doubt; see the notes after the results.", "structure": {"cell": {"a": 7.406, "c": 8.216}, "sites": [["Cs", "2d", "1/3", "2/3", 0.3324], ["Rb", "1a", 0, 0, 0], ["Ni", "1b", 0, 0, 0.5], ["Br", "6i", 0.1611, 0.8389, 0.6798]], "relaxed_in": "r²SCAN+U+rVV10 (U = 2.4 eV on Ni)", "starting_structure": "a calculated one from the Alexandria database"}, "values": {"mean_charges_e": {"Cs": 0.85, "Rb": 0.84, "Ni": 1.0, "Br": -0.59}, "mean_basin_volumes_Å3": {"Cs": 37.0, "Rb": 28.1, "Ni": 11.0, "Br": 36.9}}, "ground_state": {"method": "r²SCAN+U+rVV10", "program": "our DFT code", "energy_above_hull_meV_per_atom": 115, "magnetic_order": "ferromagnetic", "kind_of_order_is_decided_in_this_method": false}, "notes_on_the_results": {"notes": ["The basins leave out 14% of the cell, where the density is under 0.001 electrons per bohr³.", "The remaining notes are on the crystal's structure and ground state.", "The magnetic order is undecided, since the lowest states are too close to rank with confidence.", "The crystal comes out as a metal with its U, which suits insulators: a U favours moments, and an order of charges or orbitals that would open a gap can be missed."]}, "run_times": {"this_property": ["Our DFT code, r²SCAN+U+rVV10 single point with Bader charges (10 atoms, 288 k-points, spin-polarised): 45 s on 16 vCPUs (Intel Xeon)."]}}